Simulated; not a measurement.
{"formula": "La2YBi2", "space_group": "P4/mbm", "property": "magnetic moments under pressure", "method": {"name": "r²SCAN+rVV10, from cells of slightly less and more volume with the shape and atoms relaxed, at 0 K", "program": "dft", "known_error": "In our tests of r²SCAN on three strongly magnetic metals, the net moment's fall with pressure was within 12% of the measured one in two of them, but three times too small in YFe₂, and in 29 crystals whose d ln m/d ln V was 1 or more, another meta-GGA found no magnetic order in half, and typically differed by a factor of two in the rest."}, "notes": ["The values leave out spin–orbit coupling."], "caution": "The crystal's structure or ground state is in some doubt; see the notes after the results.", "structure": {"cell": {"a": 8.59, "c": 4.485}, "sites": [["La", "4g", 0.1504, 0.6504, 0], ["Y", "2b", 0, 0, 0.5], ["Bi", "4h", 0.346, 0.846, 0.5]], "relaxed_in": "r²SCAN+rVV10", "starting_structure": "a calculated one from the Alexandria database"}, "values": {"log_moment_slope_with_log_volume": 3.39, "hydrostatic_bulk_modulus_GPa": 53.9}, "ground_state": {"method": "r²SCAN+rVV10", "program": "dft", "energy_above_hull_meV_per_atom": 15, "magnetic_order": "antiferromagnetic"}, "notes_on_the_results": {"notes": ["With 2% less and more volume (steps of 0.02 in ln V), and the shape and atoms relaxed, in the same magnetic order, the pressure changes by +1.13 and −1.03 GPa, which is a bulk modulus of 53.9 GPa. Each 1% of volume changes a by 0.31% and c by 0.37%.", "The integral of the spin density's size, which is 0.27 μB per atom, changes by −6.59% when squeezed and by +6.96% when stretched, so d ln m/d ln V is 3.39.", "The remaining notes are on the crystal's structure and ground state.", "DFT often gives a metal weak moments that the real one lacks, so this one's may not be real."]}, "run_times": {"this_property": ["r²SCAN+rVV10 relaxation in a fixed cell, 6 runs (20 atoms, 126 k-points, spin-polarised): from 1.7 min (1 step) to 3.4 min (3 steps) on 16 vCPUs (AMD EPYC), summing to 16 min."]}}